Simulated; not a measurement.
{"formula": "Ag3Ga2AlSe6", "space_group": "I-4", "property": "thermal expansion", "method": {"name": "the quasi-harmonic approximation to first order (Grüneisen's relation), by finite displacements in r²SCAN", "program": "The DFT code for the forces and stresses, with our own scripts for the phonons and their sums", "known_error": "In our test of r²SCAN on 31 insulators without moments, mostly simple and all bonded in three dimensions, the mean coefficient near 300 K was typically 9% from the measured one, and nine in ten were within 20%, while the seven whose axes were compared, all uniaxial, were typically 1 × 10⁻⁶/K off along an axis and 4 at worst, which a crystal that expands more may exceed."}, "notes": ["The phonons are frozen waves at 3 special wavevectors, in supercells of up to 48 atoms, with the crystal pulled and pushed by up to 0.8%.", "The modes and the stiffness are kept as at 0 K, so above 300 K a real crystal's coefficient usually rises further than these do.", "The full quasi-harmonic approximation, which lets the crystal soften as it swells and here, as a simplification, takes each frequency as a straight line in the strain, tends to overshoot in insulators.", "The listed modes are at the volume of 0 K, and their Grüneisen parameters are for pressure from all sides. A single mode's is less sure than a group's, above all at a low frequency.", "Left out are defects, melting and other changes of phase, and any anharmonicity beyond the modes' shift with strain.", "A mean coefficient is over the directions, and at one temperature unless a range is named. The bulk moduli are Reuss's bound. Those at 0 and 300 K are the static lattice's at those temperatures' volumes, so they have only the softening that comes from swelling. The modes are grouped by frequency, and their Grüneisen parameters are weighted by heat capacity. Those, the thermal pressures and any compliances are at the volume of 0 K with zero-point motion, and the mean coefficient is the thermal pressure over three times the modulus there.", "Wavevectors q are in the reciprocal axes of the conventional cell.", "The remaining notes are on the crystal's structure and ground state.", "r²SCAN puts Cu's and Ag's filled d levels too high, so such a compound's gap is typically 0.6 to 1.1 eV too narrow, and can close."], "caution": "Some of these results are doubtful; see the notes after them.", "structure": {"cell": {"a": 6.013, "c": 32.902}, "sites": [["Ag", "2a", 0, 0, 0], ["Ag", "2c", 0, 0.5, 0.25], ["Ag", "4e", 0, 0, 0.3341], ["Ag", "4f", 0, 0.5, 0.5832], ["Ga", "2b", 0, 0, 0.5], ["Ga", "2d", 0, 0.5, 0.75], ["Ga", "4e", 0, 0, 0.1667], ["Al", "4f", 0, 0.5, 0.0832], ["Se", "8g", 0.2147, 0.2506, 0.1244], ["Se", "8g", 0.2151, 0.251, 0.4581], ["Se", "8g", 0.2182, 0.2505, 0.7918]], "relaxed_in": "r²SCAN", "starting_structure": "a guess, made by putting other elements into another crystal's structure, and relaxing or resizing it with learned potentials"}, "values": {"mean_linear_expansion_at_300_K_1e-6_per_K": 6.2, "expansion_by_axis_at_300_K_1e-6_per_K": {"a": 12.5, "b": 12.5, "c": -6.5}, "thermal_pressure_by_axis_at_300_K_MPa_per_K": {"a": 1.2, "b": 1.2, "c": 0.81}, "compliances_at_0_K_per_TPa": {"S11 + S12": 19.4, "S13": -14.4, "S33": 36.6}, "mean_linear_expansion_by_temperature_1e-6_per_K": {"100 K": 2.7, "200 K": 5.4, "300 K": 6.2, "400 K": 6.5, "500 K": 6.6, "700 K": 6.8, "1000 K": 6.8, "1300 K": 6.9}, "mean_linear_expansion_from_300_to_1000_K_1e-6_per_K": 6.7, "fully_quasi_harmonic_expansion_at_300_K_1e-6_per_K": 6.5, "mean_gruneisen_parameter_at_300_K": 0.67, "mean_frequency_by_third_of_the_modes_cm-1": {"lowest": 50, "middle": 137, "highest": 257}, "gruneisen_parameter_by_third_of_the_modes": {"lowest": -0.9, "middle": 1.6, "highest": 1.4}, "part_of_mean_expansion_by_third_of_the_modes_1e-6_per_K": {"lowest": -2.9, "middle": 5.1, "highest": 3.9}, "thermal_pressure_at_300_K_MPa_per_K": 1.1, "zero_point_swelling_percent_of_volume": 0.39, "volume_at_300_K_Å3_per_atom": 24.95, "density_at_300_K_g_per_cm3": 5.34, "static_bulk_modulus_GPa": 58, "bulk_modulus_at_0_K_GPa": 57, "bulk_modulus_at_300_K_GPa": 56, "heat_capacity_at_constant_pressure_at_300_K_J_per_K_mol_atoms": 23.7, "specific_heat_at_300_K_J_per_g_K": 0.295, "calculated_wavevectors": [{"at": "q = (0, 0, 1)", "percent_of_zone": 25.0, "modes_as_cm-1_and_gruneisen_parameter": [[17, -6.0], [17, -6.0], [18, -5.3], [18, -5.3], [27, -4.8], [27, -4.8], [31, -3.3], [31, -3.3], [31, -3.3], [31, -3.3], [33, 1.3], [33, 1.3], [45, -0.5], [46, -0.3], [48, 0.0], [48, 0.0], [52, 0.5], [53, 0.6], [58, 0.1], [61, 0.1], [72, -0.6], [72, -0.6], [82, 0.3], [82, 0.3], [85, 0.6], [85, 0.6], [106, 0.9], [117, 1.0], [130, 1.8], [130, 1.8], [136, 1.9], [136, 1.9], [137, 1.6], [137, 1.6], [148, 1.6], [149, 1.4], [149, 2.3], [149, 2.3], [150, 1.5], [150, 1.6], [151, 2.3], [151, 2.3], [152, 2.3], [152, 2.3], [152, 1.3], [152, 1.3], [156, 1.4], [159, 1.1], [175, 1.45], [175, 1.44], [188, 1.42], [189, 1.4], [202, 1.3], [204, 1.25], [236, 1.63], [236, 1.63], [239, 1.59], [239, 1.59], [239, 1.29], [240, 1.5], [240, 1.5], [245, 1.29], [245, 1.29], [248, 1.25], [253, 1.19], [259, 1.24], [349, 1.3], [349, 1.3], [354, 1.26], [354, 1.26], [357, 1.07], [357, 1.08]]}, {"at": "q = (1/2, 0, 1/2)", "percent_of_zone": 50.0, "modes_as_cm-1_and_gruneisen_parameter": [[29, -3.5], [33, -2.0], [33, -2.0], [34, -1.5], [34, -1.6], [34, -1.4], [38, -1.0], [39, -1.0], [41, -0.7], [46, -0.6], [47, -0.5], [48, -0.6], [56, 0.7], [57, 0.7], [58, 0.7], [63, 0.5], [64, 0.4], [65, 0.5], [70, 0.0], [72, 0.0], [74, 0.4], [78, 0.5], [85, 0.5], [85, 0.4], [97, 1.6], [99, 1.6], [103, 1.3], [112, 1.4], [115, 1.4], [118, 1.5], [124, 1.6], [128, 1.9], [129, 1.9], [131, 1.7], [132, 1.8], [133, 1.6], [133, 1.9], [136, 1.4], [138, 1.2], [153, 1.7], [153, 1.7], [154, 1.7], [159, 1.8], [160, 1.9], [160, 1.8], [162, 1.8], [164, 1.5], [164, 1.4], [179, 1.59], [179, 1.57], [180, 1.53], [196, 1.36], [199, 1.29], [199, 1.27], [234, 1.49], [234, 1.42], [235, 1.36], [235, 1.46], [239, 1.73], [243, 1.5], [243, 1.46], [244, 1.5], [247, 1.37], [249, 1.42], [250, 1.37], [257, 1.17], [336, 1.22], [338, 1.2], [353, 1.27], [354, 1.28], [362, 1.22], [362, 1.2]]}, {"at": "q = (1/2, 1/2, 0)", "percent_of_zone": 25.0, "modes_as_cm-1_and_gruneisen_parameter": [[31, -2.2], [32, -2.0], [32, -2.1], [32, -2.0], [32, -2.0], [32, -2.0], [39, -1.2], [39, -1.1], [41, -0.8], [41, -0.8], [41, -0.8], [41, -0.7], [45, -0.5], [47, -0.2], [47, -0.3], [47, -0.2], [48, -0.2], [49, -0.1], [72, -0.2], [75, -0.2], [75, -0.1], [78, -0.1], [79, -0.2], [79, 0.1], [111, 1.5], [111, 1.5], [112, 1.5], [115, 1.5], [116, 1.5], [121, 1.6], [135, 1.6], [138, 1.6], [138, 1.7], [140, 1.7], [140, 2.0], [140, 1.9], [144, 2.1], [145, 2.1], [145, 2.1], [146, 2.1], [146, 2.1], [147, 2.1], [150, 1.6], [152, 1.6], [152, 1.6], [152, 1.6], [157, 1.1], [158, 1.2], [190, 1.39], [191, 1.35], [191, 1.34], [193, 1.3], [194, 1.29], [194, 1.28], [236, 1.64], [238, 1.57], [238, 1.57], [239, 1.52], [239, 1.5], [241, 1.4], [243, 1.29], [244, 1.3], [244, 1.31], [246, 1.42], [247, 1.36], [247, 1.4], [344, 1.17], [344, 1.17], [352, 1.28], [355, 1.25], [357, 1.25], [361, 1.23]]}]}, "ground_state": {"method": "r²SCAN", "program": "dft", "energy_above_hull_meV_per_atom": 0, "magnetic_order": "none"}, "notes_on_the_results": {"notes": ["The wavevectors were chosen by the learned potentials PET-OMAD and PET-MAD, which give 8.2 and 5.3 × 10⁻⁶/K for the mean coefficient at 300 K, on structures that the potentials relaxed and DFT didn't.", "Modes with a negative Grüneisen parameter, which the crystal has, can vary much over the zone, and no finer set could be had, so how much is missed by sampling so few wavevectors isn't known.", "The Grüneisen parameter of each group of modes may be off by 0.4 or more.", "Modes with a negative Grüneisen parameter, which stiffen as the crystal swells, take 3.4 × 10⁻⁶/K from the mean coefficient, which is 35% of what the rest adds. They lie at 31 cm⁻¹ on average, with 59% of their kinetic energy on Ag.", "In DFT the crystal has no imaginary mode at the wavevectors that were calculated for these numbers, near the volume that zero-point motion gives it. It is stable throughout the zone in the learned potentials PET-OMAD, PET-MAD and PET-OMat, on structures that the potentials relaxed and DFT didn't.", "A separate calculation of its harmonic spectrum, by frozen waves, found no imaginary mode at its own wavevectors."]}, "run_times": {"this_property": ["The learned potential PET-OMAD, relaxation, and quasi-harmonic phonons in supercells (24-atom unit cell): 4.6 min on 4 vCPUs (AMD EPYC).", "The learned potential PET-MAD, relaxation, and quasi-harmonic phonons in supercells (24-atom unit cell): 6.8 min on 4 vCPUs (AMD EPYC).", "The learned potential PET-OMat, relaxation, and quasi-harmonic phonons in supercells (24-atom unit cell): 5.1 min on 4 vCPUs (AMD EPYC).", "r²SCAN single point, 36 runs (24 atoms, 49 k-points): 28 to 49 s each on 4 vCPUs (AMD EPYC), summing to 24 min.", "r²SCAN single point, 516 runs (48 atoms): from 27 s (20 k-points) to 5.1 min (24 k-points) on 16 vCPUs, summing to 9.0 h.", "Together these used 147 vCPU-hours."]}}